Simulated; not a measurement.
{"formula": "PaHf2Se6", "space_group": "C2/m", "property": "Bader charges", "method": {"name": "r²SCAN+rVV10, with Bader's analysis of the density", "program": "our DFT code", "known_error": "In our tests on over 100 crystals, our DFT code's and VASP's mean charges of an element differed by 0.01 e in the median, and by about 0.3 e at most, in perchlorates, where our DFT code's match a calculation with all the electrons."}, "notes": ["A Bader charge is not an oxidation state: in a salt it's usually smaller, and in an alloy it also counts how the atoms share the space.", "Our own script averages the atoms' charges, and gives any maximum of the density on a bond between two like atoms of a non-metal or metalloid to those atoms.", "Electrons between the atoms, as in an electride, count as an atom's unless the density has a maximum there.", "The values leave out spin–orbit coupling.", "The remaining notes are on the crystal's structure and ground state.", "Few compounds of Pa have been made, so a missing competing phase is likelier than usual.", "A partly filled 5f shell has several states in r²SCAN, and a calculation can end in one that is up to 0.1 eV per atom above the lowest, with another gap and another ranking of the magnetic orders.", "r²SCAN puts the filled 5f levels of protactinium too high and the empty ones too low, which can close a gap, and then makes its magnetic order unreliable.", "r²SCAN+rVV10 can give a metal moments that are too large, or that the real one lacks, and can choose the wrong order."], "caution": "The crystal's structure or ground state is in some doubt; see the notes after the results.", "structure": {"cell": {"a": 16.809, "b": 3.837, "c": 7.784, "beta": 102.38}, "sites": [["Pa", "2a", 0, 0, 0], ["Hf", "4i", 0.3296, 0, 0.6552], ["Se", "4i", 0.172, 0, 0.1019], ["Se", "4i", 0.168, 0, 0.5842], ["Se", "4i", 0.492, 0, 0.7303]], "relaxed_in": "r²SCAN+rVV10", "starting_structure": "a calculated one from the Alexandria database"}, "values": {"mean_charges_e": {"Pa": 2.04, "Hf": 2.07, "Se": -1.03}, "mean_basin_volumes_Å3": {"Pa": 20.6, "Hf": 13.3, "Se": 33.0}}, "ground_state": {"method": "r²SCAN+rVV10", "program": "our DFT code", "energy_above_hull_meV_per_atom": 61, "magnetic_order": "ferromagnetic", "kind_of_order_is_decided_in_this_method": false}, "notes_on_the_results": {"notes": ["The remaining notes are on the crystal's structure and ground state.", "The ground state's moments on protactinium are the spins alone, without the orbital moments that spin–orbit coupling brings. The real moments on protactinium, and their order, may be quite different, or they may vanish.", "The magnetic order is undecided, since the lowest states are too close to rank with confidence."]}, "run_times": {"this_property": ["Our DFT code, r²SCAN+rVV10 single point with Bader charges (9 atoms, 560 k-points, spin-polarised): 2.0 min on 16 vCPUs (Intel Xeon)."]}}